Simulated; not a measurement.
{"formula": "Cs5BiMo4O16", "space_group": "C2/c", "property": "doping limits", "method": {"name": "r²SCAN supercells of the charged native defects, at one k-point, corrected for their size, and set against HSE06's band edges", "program": "VASP 6.6.1, with our DFT code for the band edges and the permittivity, and pydefect 0.10.1 for the correction", "known_error": "Where two crystals' limits differed by 0.75 eV or more, the one with the lower value had reached the higher measured carrier density in 26 of 26 p-type pairs, mostly against three oxides, and 36 of 47 n-type ones, and in wide gaps the limits can be too hopeful by 0.7 eV or more."}, "notes": ["The limits are from vacancies of Cs, Bi, Mo and O; the vacancy of a whole MoO₄ ion; interstitial Cs, Bi, Mo and O; the antisites O on Cs, O on Bi, O on Mo, Cs on O, Bi on O, Bi on Cs, Mo on O, Mo on Cs, Mo on Bi, Cs on Bi and Bi on Mo. Of the sites of O, only three were calculated. Net charges are in brackets, with any spin. With its electrons paired, each is taken at its usual charges, or, if it has none, at growing charges of both signs, up to one that is too great for it, and beyond 4 only as far as its ions' full charges lead. Unpaired electrons are tried where one of those states has a level for them. A listed state needn't be the defect's stable one anywhere in the gap, and at a high charge may include carriers that the host traps beside it. No molecular ion was calculated as an interstitial. The supercell has 104 atoms, and its images lie 11.0 Å apart. There, at one mean-value k-point, away from Γ, VASP relaxed 178 defect structures with PBEsol, and then, with r²SCAN, each defect's best at each charge that it held. A relaxation stops, often at its first step in the second functional, once it is predicted to gain under 4 meV more in the first or 8 meV in the second, and that gain is counted. One that runs out of steps may have up to 50 meV left. The size correction (after Kumagai and Oba) uses a static permittivity of 7.6 to 14.1 by axis.", "A limit is the Fermi level at which the first of these native defects costs nothing, and says nothing of whether a dopant dissolves or is shallow.", "The remaining notes are on the crystal's structure and ground state.", "With spin–orbit coupling a gap in r²SCAN is usually too narrow, so it needn't be nearer the real one than the gap without."], "caution": "The crystal's structure or ground state is in some doubt; see the notes after the results.", "structure": {"cell": {"a": 8.393, "b": 25.449, "c": 10.475, "beta": 109.98}, "sites": [["Cs", "4e", 0, 0.0606, 0.25], ["Cs", "8f", 0.1106, 0.4405, 0.9434], ["Cs", "8f", 0.121, 0.1879, 0.948], ["Bi", "4e", 0, 0.3043, 0.25], ["Mo", "8f", 0.2094, 0.3122, 0.6386], ["Mo", "8f", 0.2247, 0.0725, 0.6468], ["O", "8f", 0.0027, 0.0753, 0.5799], ["O", "8f", 0.0268, 0.31, 0.4829], ["O", "8f", 0.1084, 0.1792, 0.4024], ["O", "8f", 0.1918, 0.363, 0.7453], ["O", "8f", 0.1893, 0.3658, 0.2648], ["O", "8f", 0.1996, 0.4388, 0.4862], ["O", "8f", 0.2119, 0.4809, 0.2419], ["O", "8f", 0.2284, 0.2511, 0.727]], "relaxed_in": "r²SCAN", "starting_structure": "a calculated one from the Materials Project"}, "values": {"host_band_gap_eV": 4.87, "p_type_limit_above_valence_band_eV": 1.63, "n_type_limit_below_conduction_band_eV": 1.48, "growth_for_these_limits": "the best for each doping"}, "ground_state": {"method": "r²SCAN", "program": "our DFT code", "energy_above_hull_meV_per_atom": 0, "magnetic_order": "none"}, "notes_on_the_results": {"notes": ["Aligned by the mean electrostatic potential, HSE06's valence-band top lies 0.55 eV below r²SCAN's, and its conduction-band bottom 0.30 eV above r²SCAN's, whose gap is 4.03 eV with the supercell's settings. These values leave out spin–orbit coupling, which narrows the ground state's gap by 0.45 eV. HSE06 can make a gap this wide too narrow, and both limits too hopeful. In our tests the limits were up to 0.7 eV too hopeful in main-group oxides and nitrides, and the gaps fell shortest in salts, while those of titanates and a tantalate were about right. The chemical potentials are bounded by the crystal's competing phases, calculated in our DFT code with r²SCAN at 0 K, and by O₂ at 1000 K and 1 bar, with free energies from CODATA and the NIST-JANAF tables. Any lower form of its own formula is ignored.", "p-type limit: 1.63 eV, counted from the valence-band top into the gap. With the Fermi level there, the MoO₄ vacancy (2+) and Bi on Cs (2+) cost nothing. This is in the growth that favours p-type doping most, with chemical potentials, counted from the elements at 0 K, of −3.13 eV for Cs, −2.17 eV for Bi, −5.40 eV for Mo and −1.10 eV for O, in equilibrium with O₂ gas at 1000 K and 1 bar and solid Cs₂Mo₂O₇.", "In that growth, with the Fermi level at the valence-band top, the formation energies, in the order in which the donors would pin it, are −3.27 eV for the MoO₄ vacancy (2+), −3.27 eV for Bi on Cs (2+), −2.90 eV for the O vacancy (2+), −5.18 eV for Bi on Cs (4+), −2.99 eV for Mo on Bi (3+), −1.86 eV for Mo on Bi (2+, spin 1/2), −2.24 eV for Bi on O (4+, spin 1/2), −0.37 eV for Cs on O (2+, spin 1/2), −0.31 eV for Bi on O (3+), 0.09 eV for the O vacancy (+, spin 1/2), 0.62 eV for O on Cs (2+, spin 3/2), 0.50 eV for interstitial Cs (+), 0.75 eV for Bi on Cs (+, spin 1/2), 2.54 eV for Mo on O (3+, spin 1/2), 1.79 eV for Bi on O (2+, spin 1/2), 2.40 eV for O on Cs (+, spin 1), 5.43 eV for Mo on O (2+), 3.40 eV for Cs on O (+), 7.00 eV for O on Mo (2+), 4.27 eV for Bi on O (+), 7.50 eV for Mo on O (+, spin 1/2) and 8.19 eV for O on Mo (+, spin 1/2). For interstitial Bi (5+), interstitial Bi (3+), interstitial Mo (6+), a lower form of O on Mo (2+), Cs on O (3+), Bi on O (5+), a lower form of Mo on O (2+), Mo on O (4+), Mo on O (6+) and Mo on Cs (5+) there is only a rough estimate from PBEsol, by which each would pin the Fermi level later. Around the MoO₄ vacancy (2+), its nearest Bi (at first 3.84 Å away) moves about 0.2 Å outwards, its 7 nearest Cs (at first 3.87 to 4.62 Å away) move by up to 0.3 Å outwards and 0.1 Å inwards, and its 2 nearest Mo (at first 4.35 to 4.40 Å away) move about 0.1 Å inwards, counted from where the ion's middle was.", "n-type limit: 1.48 eV, counted from the conduction-band bottom into the gap. With the Fermi level there, the Cs vacancy (−) costs nothing. This is in the growth that favours n-type doping most, with chemical potentials, counted from the elements at 0 K, of −2.37 eV for Cs, 0.00 eV for Bi, −1.37 eV for Mo and −2.48 eV for O, in equilibrium with elemental Bi, solid Cs₂MoO₄ from the Materials Project and solid MoO₂ from the Materials Project.", "In that growth, with the Fermi level at the conduction-band bottom, the formation energies, in the order in which the acceptors would pin it, are −1.48 eV for the Cs vacancy (−), −2.81 eV for Cs on Bi (2−), −1.86 eV for interstitial O (2−), −2.44 eV for the Bi vacancy (3−), 0.37 eV for Bi on Mo (3−), 1.08 eV for O on Bi (3−), 0.77 eV for the Bi vacancy (2−, spin 1/2), 2.69 eV for the Mo vacancy (6−), 2.40 eV for the Mo vacancy (5−, spin 1/2), 1.64 eV for Bi on O (3−), 1.33 eV for Bi on O (2−, spin 1/2), 1.56 eV for Bi on Mo (2−, spin 1/2), 1.24 eV for interstitial O (−, spin 1/2), 5.95 eV for O on Mo (4−), 3.20 eV for O on Bi (2−, spin 1/2), 1.89 eV for Bi on O (−), 5.79 eV for O on Mo (3−, spin 1/2), 3.98 eV for Mo on O (2−), 2.20 eV for O on Cs (−), 3.62 eV for Bi on Mo (−), 8.43 eV for O on Mo (2−), 4.31 eV for Mo on O (−, spin 1/2), 4.68 eV for Cs on O (−), 6.51 eV for O on Bi (−) and 11.18 eV for O on Mo (−, spin 3/2). Where a defect costs more at a greater charge, by these energies it never takes that charge with the Fermi level in the gap. For a lower form of the Mo vacancy (6−), O on Cs (3−), O on Bi (5−), a lower form of O on Mo (4−) and a lower form of Mo on O (2−) there is only a rough estimate from PBEsol, by which each would pin the Fermi level later. Around the Cs vacancy (−), its 7 nearest O (at first 2.88 to 3.43 Å away) move about 0.1 Å outwards.", "O on Cs (3+), O on Bi (+), O on Mo (4+), O on Mo (3+), Bi on Cs (3+) and Mo on O (8+) are left out, since each doesn't hold that charge here, and takes electrons from the valence band or from distant atoms. O on Mo (6−), Cs on O (3−) and Mo on O (4−) are left out, since each doesn't hold that charge here, and gives electrons to the conduction band or to distant atoms. Whether a defect holds a charge was tested only in PBEsol or r²SCAN, so a state that is left out might be held with the Fermi level between r²SCAN's band edge and HSE06's. One of the runs for each of O on Cs (+, spin 1), Mo on O (6+) and O on Cs (3−) gave no usable energy, so a cheaper form may have been missed.", "The remaining notes are on the crystal's structure and ground state.", "The ground state's band edges weren't searched for again with spin–orbit coupling, so its gap with that may be too wide.", "Without spin–orbit coupling, a wide gap in r²SCAN of an oxide of Bi is typically within about 10% of the measured edge of absorption."]}, "run_times": {"this_property": ["Our DFT code, r²SCAN single point (52 atoms, 10 k-points): 12 s on 16 vCPUs (AMD EPYC).", "Our DFT code, HSE06 single point with band energies (52 atoms, 6 k-points, bands at 1 k-point): 6.3 min on 32 vCPUs (Intel Xeon).", "Our DFT code, r²SCAN single point with band energies (52 atoms, 20 k-points, bands at 4 k-points): 53 s on 16 vCPUs (Intel Xeon).", "Our DFT code, r²SCAN DFPT Γ-point phonons, permittivity and Born charges with their ground state (52 atoms, 10 k-points, further k-points of its own for the field's response): 4.5 min on 16 vCPUs (AMD EPYC).", "pydefect, finite-size charge corrections, 223 runs: 2 to 4 s each on 4 vCPUs, summing to 9.6 min.", "Its runs, timed or not, include those on the perfect crystal, and any on an element, but not those behind its hull of competing phases."]}}